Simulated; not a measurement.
{"formula": "HfTi2MnCo8", "space_group": "R3m", "property": "plasma frequency and Fermi velocity", "method": {"name": "r²SCAN", "program": "The DFT code and BoltzTraP2 26.3.1", "known_error": "In our tests on 28 metals, its plasma frequencies missed the measured ones by 13% in the median and were mostly too high, most of all in the magnets Fe and FeSn, at 1.7 and 2.6 times the measured."}, "notes": ["BoltzTraP2 interpolated the bands from 1030 irreducible k-points. The sums over the Fermi surface are at 300 K, without spin–orbit coupling. The plasma frequency is Drude's, unscreened. All electrons are taken to have one mean free path λ, which isn't calculated. Correlations that make electrons heavier are left out.", "These are the figures of the magnetic order that is given, and can change much with that order.", "The remaining notes are on the crystal's structure and ground state.", "r²SCAN puts the magnetic metals Cr, Fe and Co too low in energy beside many of their compounds, so one that has been made can seem unstable, most of all where that element is among its competing phases.", "r²SCAN can give a metal moments that are too large, or that the real one lacks, and can choose the wrong order."], "values": {"plasma_frequency_eV": 2.87, "rms_fermi_velocity_1e5_m_per_s": 2.25, "resistivity_times_mean_free_path_1e-16_ohm_m2": 15.4, "lowest_plasma_frequency_eV": 2.69, "highest_plasma_frequency_eV": 2.95, "resistivity_times_mean_free_path_along_best_axis_1e-16_ohm_m2": 14.6, "resistivity_times_mean_free_path_along_worst_axis_1e-16_ohm_m2": 17.4, "spin_polarisation_of_current_percent": 16}, "structure": {"cell": {"a": 4.748, "c": 23.325}, "sites": [["Hf", "3a", 0, 0, 0], ["Ti", "3a", 0, 0, 0.1279], ["Ti", "3a", 0, 0, 0.5051], ["Mn", "3a", 0, 0, 0.6259], ["Co", "3a", 0, 0, 0.314], ["Co", "3a", 0, 0, 0.8142], ["Co", "9b", 0.1659, 0.8341, 0.3991], ["Co", "9b", 0.1677, 0.8323, 0.8965]], "relaxed_in": "r²SCAN", "starting_structure": "a calculated one, made by putting other elements into a structure from the Materials Project or the Crystallography Open Database and relaxing it with the learned potential PET-OMat"}, "ground_state": {"method": "r²SCAN", "program": "dft", "energy_above_hull_meV_per_atom": 41, "magnetic_order": "ferrimagnetic"}, "notes_on_the_results": {"notes": ["The plasma frequency is 2.95 eV in the ab plane and 2.69 along c, with a root mean square of 2.87.", "The resistivity times λ is 14.6 × 10⁻¹⁶ Ω m² in the ab plane and 17.4 along c, with a harmonic mean of 15.4.", "The mean plasma frequency is 2.18 eV for the majority spin and 1.86 eV for the minority spin, which add in squares. In these sums the two spins have 0.24 and 0.55 states per eV and atom, with root-mean-square velocities of 3.12 and 1.75 × 10⁵ m/s. With one relaxation time, the current's spin polarisation is 16%, in favour of the majority spin."]}, "run_times": {"this_property": ["r²SCAN single point with band energies, 10 runs (12 atoms, 784 k-points, spin-polarised): from 40 s (bands at 58 k-points) to 1.9 min (bands at 320 k-points) on 16 vCPUs (AMD EPYC), summing to 12 min.", "BoltzTraP2, band interpolation and Boltzmann transport, 4 runs (12 atoms, 22 bands): from 6 s (58 irreducible k-points) to 15 s (1,030 irreducible k-points) on 4 vCPUs (AMD EPYC), summing to 37 s.", "Together these used 3.3 vCPU-hours."]}}